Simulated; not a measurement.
{"formula": "FeSiO3", "space_group": "Pbca", "property": "magnetic order and moments", "units": {"net spin moment": "μB per formula unit", "spin moment of Fe": "μB"}, "notes": ["An atom's calculated moment is the spin within a sphere whose radius is about 0.4 of its shortest bond. That isn't what is measured: in an ionic crystal it leaves out part of the ion's spin, a tenth in one test. So no difference from a measured moment is worked out.", "The measured volume is a single paper's, mostly at room temperature, and other papers' can differ from it by 1 or 2%.", "A ground state's magnetic order is among collinear orders.", "A ground state's net spin moment is of the spins alone.", "A ground state's spin moment of Fe is of the spin within an atomic sphere.", "A hybrid's magnetic order is among a few collinear orders from r²SCAN's search.", "The starting structure is a measured one from the Crystallography Open Database, with 80 atoms in the primitive cell.", "The ground states with a U are in r²SCAN+U (U = 2.5 eV on Fe) and PBE+U (U = 3.5 eV on Fe).", "Each ground state has the lowest of a few collinear magnetic orders, which needn't be the real crystal's.", "A method without structure_from relaxed the crystal itself. Its time sums all of its runs on this crystal, with any search of magnetic orders. A method with structure_from starts from that ground state, whose runs its time leaves out, and so does one with relaxed_again_from, which then relaxes the crystal by its own method. Runs on elements and free atoms, which many crystals share, are mostly left out too. Machines differ, so like runs' times can differ severalfold. K-points are counted before symmetry."], "caution": "Some of these results are doubtful; see the notes after them.", "calculated": {"the local density approximation": [{"method": "LDA", "program": "our DFT code", "qualified_as": {"magnetic order": "undecided", "net spin moment": "in its own antiferromagnetic order"}, "notes": ["The ground state's runs didn't search the filling of the open d or f shell, so a state of lower energy, perhaps with a gap, may have been missed."], "caution": "Some of these results are doubtful; see the notes after them.", "values": {"magnetic order": "antiferromagnetic", "net spin moment": 0.0, "spin moment of Fe": 3.31}, "volume_above_measured_percent": -3.7, "vCPU_hours": 32, "longest_run": "Our DFT code, LDA single point (160 atoms, 60 k-points, spin-polarised): 7.8 min on 16 vCPUs (AMD EPYC)"}], "GGAs": [{"method": "BLYP", "program": "our DFT code", "qualified_as": {"net spin moment": "in its own antiferromagnetic order"}, "values": {"magnetic order": "antiferromagnetic", "net spin moment": 0.0, "spin moment of Fe": 3.27}, "volume_above_measured_percent": 15.7, "vCPU_hours": 23, "longest_run": "Our DFT code, BLYP relaxation (80 atoms, 40 k-points, spin-polarised, 15 steps): 4.9 min on 16 vCPUs (Intel Xeon)", "notes_on_the_results": {"notes": ["Its relaxed structure has space group Pbcm."]}}, {"method": "PBE", "program": "our DFT code", "qualified_as": {"net spin moment": "in its own antiferromagnetic order"}, "values": {"magnetic order": "antiferromagnetic", "net spin moment": 0.0, "spin moment of Fe": 3.26}, "volume_above_measured_percent": 12.1, "vCPU_hours": 25, "longest_run": "Our DFT code, PBE relaxation (80 atoms, 40 k-points, spin-polarised, 15 steps): 11 min on 16 vCPUs (AMD EPYC)", "notes_on_the_results": {"notes": ["Its relaxed structure has space group Pbcm."]}}, {"method": "PBEsol", "program": "our DFT code", "qualified_as": {"magnetic order": "undecided", "net spin moment": "in its own antiferromagnetic order"}, "notes": ["The ground state's runs didn't search the filling of the open d or f shell, so a state of lower energy, perhaps with a gap, may have been missed."], "caution": "Some of these results are doubtful; see the notes after them.", "values": {"magnetic order": "antiferromagnetic", "net spin moment": 0.0, "spin moment of Fe": 3.35}, "volume_above_measured_percent": 0.2, "vCPU_hours": 33, "longest_run": "Our DFT code, PBEsol single point with band energies (80 atoms, 120 k-points, bands at 23 k-points, spin-polarised): 8.3 min on 16 vCPUs (AMD EPYC)"}, {"method": "revPBE", "program": "our DFT code", "qualified_as": {"net spin moment": "in its own antiferromagnetic order"}, "values": {"magnetic order": "antiferromagnetic", "net spin moment": 0.0, "spin moment of Fe": 3.27}, "volume_above_measured_percent": 15.4, "vCPU_hours": 28, "longest_run": "Our DFT code, revPBE relaxation (80 atoms, 24 k-points, spin-polarised, 15 steps): 6.7 min on 16 vCPUs (Intel Xeon)", "notes_on_the_results": {"notes": ["Its relaxed structure has space group Ibam."]}}, {"method": "RPBE", "program": "our DFT code", "qualified_as": {"net spin moment": "in its own antiferromagnetic order"}, "values": {"magnetic order": "antiferromagnetic", "net spin moment": 0.0, "spin moment of Fe": 3.28}, "volume_above_measured_percent": 16.5, "vCPU_hours": 30, "longest_run": "Our DFT code, RPBE relaxation (80 atoms, 40 k-points, spin-polarised, 2 steps): 5.2 min on 16 vCPUs (Intel Xeon)", "notes_on_the_results": {"notes": ["Its relaxed structure has space group Ibam."]}}], "GGAs with dispersion forces": [{"method": "PBE+D3", "program": "our DFT code", "qualified_as": {"net spin moment": "in its own antiferromagnetic order"}, "caution": "Some of these results are doubtful; see the notes after them.", "values": {"magnetic order": "antiferromagnetic", "net spin moment": 0.0, "spin moment of Fe": 3.36}, "volume_above_measured_percent": 4.5, "vCPU_hours": 31, "longest_run": "Our DFT code, PBE+D3 relaxation (160 atoms, 12 k-points, spin-polarised, 10 steps): 7.7 min on 16 vCPUs (Intel Xeon)"}, {"method": "rev-vdW-DF2", "program": "VASP 6.6.1", "qualified_as": {"magnetic order": "undecided", "net spin moment": "in its own antiferromagnetic order"}, "notes": ["The ground state's runs didn't search the filling of the open d or f shell, so a state of lower energy, perhaps with a gap, may have been missed."], "caution": "Some of these results are doubtful; see the notes after them.", "values": {"magnetic order": "antiferromagnetic", "net spin moment": 0.0, "spin moment of Fe": 3.37}, "volume_above_measured_percent": 1.4}, {"method": "revPBE+D3", "program": "our DFT code", "qualified_as": {"net spin moment": "in its own antiferromagnetic order"}, "caution": "Some of these results are doubtful; see the notes after them.", "values": {"magnetic order": "antiferromagnetic", "net spin moment": 0.0, "spin moment of Fe": 3.38}, "volume_above_measured_percent": 3.7, "vCPU_hours": 22, "longest_run": "Our DFT code, revPBE+D3 relaxation (80 atoms, 24 k-points, spin-polarised, 12 steps): 3.4 min on 16 vCPUs (Intel Xeon)"}], "meta-GGAs": [{"method": "LAK", "program": "VASP 6.6.1", "qualified_as": {"net spin moment": "in its own antiferromagnetic order"}, "values": {"magnetic order": "antiferromagnetic", "net spin moment": 0.0, "spin moment of Fe": 3.51}, "volume_above_measured_percent": 2.6}, {"method": "MS2", "program": "VASP 6.6.1", "qualified_as": {"net spin moment": "in its own antiferromagnetic order"}, "values": {"magnetic order": "antiferromagnetic", "net spin moment": 0.0, "spin moment of Fe": 3.44}, "volume_above_measured_percent": 0.5}, {"method": "r²SCAN", "program": "our DFT code", "qualified_as": {"net spin moment": "in its own antiferromagnetic order"}, "values": {"magnetic order": "antiferromagnetic", "net spin moment": 0.0, "spin moment of Fe": 3.47}, "volume_above_measured_percent": 0.1, "vCPU_hours": 32, "longest_run": "Our DFT code, r²SCAN single point with band energies (80 atoms, 40 k-points, bands at 73 k-points, spin-polarised): 7.0 min on 16 vCPUs (AMD EPYC)"}, {"method": "r²SCAN", "program": "VASP 6.6.1", "qualified_as": {"net spin moment": "in its own antiferromagnetic order"}, "values": {"magnetic order": "antiferromagnetic", "net spin moment": 0.0, "spin moment of Fe": 3.47}, "volume_above_measured_percent": 0.0}, {"method": "r²SCAN+D3", "program": "our DFT code", "qualified_as": {"net spin moment": "in its own antiferromagnetic order"}, "caution": "Some of these results are doubtful; see the notes after them.", "values": {"magnetic order": "antiferromagnetic", "net spin moment": 0.0, "spin moment of Fe": 3.46}, "volume_above_measured_percent": -0.8, "vCPU_hours": 33, "longest_run": "Our DFT code, r²SCAN+D3 single point with band energies (80 atoms, 48 k-points, bands at 27 k-points, spin-polarised): 5.8 min on 16 vCPUs (AMD EPYC)"}, {"method": "r²SCAN+D4", "program": "our DFT code", "qualified_as": {"net spin moment": "in its own antiferromagnetic order"}, "values": {"magnetic order": "antiferromagnetic", "net spin moment": 0.0, "spin moment of Fe": 3.46}, "volume_above_measured_percent": -1.3, "vCPU_hours": 33, "longest_run": "Our DFT code, r²SCAN+D4 single point (80 atoms, 48 k-points, spin-polarised): 5.5 min on 16 vCPUs (Intel Xeon)"}, {"method": "r²SCAN+rVV10", "program": "our DFT code", "qualified_as": {"net spin moment": "in its own antiferromagnetic order"}, "values": {"magnetic order": "antiferromagnetic", "net spin moment": 0.0, "spin moment of Fe": 3.46}, "volume_above_measured_percent": -1.6, "vCPU_hours": 31, "longest_run": "Our DFT code, r²SCAN+rVV10 single point with band energies (80 atoms, 48 k-points, bands at 33 k-points, spin-polarised): 8.4 min on 16 vCPUs (Intel Xeon)"}], "functionals with a Hubbard U": [{"method": "PBE+U", "program": "our DFT code", "qualified_as": {"net spin moment": "in its own antiferromagnetic order"}, "values": {"magnetic order": "antiferromagnetic", "net spin moment": 0.0, "spin moment of Fe": 3.47}, "volume_above_measured_percent": 6.2, "vCPU_hours": 22, "longest_run": "Our DFT code, PBE+U search for the lowest filling of the orbitals (80 atoms, 4 k-points, spin-polarised, light settings): 8.4 min on 4 vCPUs (Intel Xeon)"}, {"method": "r²SCAN+U", "program": "our DFT code", "qualified_as": {"net spin moment": "in its own antiferromagnetic order"}, "values": {"magnetic order": "antiferromagnetic", "net spin moment": 0.0, "spin moment of Fe": 3.48}, "volume_above_measured_percent": 0.9, "vCPU_hours": 25, "longest_run": "Our DFT code, r²SCAN+U search for the lowest filling of the orbitals (80 atoms, 6 k-points, spin-polarised, light settings): 7.9 min on 16 vCPUs (AMD EPYC)"}], "hybrid functionals": [{"method": "B3LYP", "program": "our DFT code", "qualified_as": {"net spin moment": "in its own antiferromagnetic order"}, "values": {"magnetic order": "antiferromagnetic", "net spin moment": 0.0, "spin moment of Fe": 3.49}, "volume_above_measured_percent": 5.9, "vCPU_hours": 71, "longest_run": "Our DFT code, r²SCAN single point with band energies (80 atoms, 40 k-points, bands at 27 k-points, spin-polarised): 18 min on 16 vCPUs (Intel Xeon)"}, {"method": "HSE06", "program": "our DFT code", "qualified_as": {"net spin moment": "in its own antiferromagnetic order"}, "values": {"magnetic order": "antiferromagnetic", "net spin moment": 0.0, "spin moment of Fe": 3.49}, "volume_above_measured_percent": 2.1, "vCPU_hours": 69, "longest_run": "Our DFT code, HSE06 single point (80 atoms, 4 k-points, spin-polarised): 25 min on 32 vCPUs (Intel Xeon)"}, {"method": "HSE06+D3", "program": "our DFT code", "qualified_as": {"net spin moment": "in its own antiferromagnetic order"}, "caution": "Some of these results are doubtful; see the notes after them.", "values": {"magnetic order": "antiferromagnetic", "net spin moment": 0.0, "spin moment of Fe": 3.47}, "volume_above_measured_percent": -1.4, "vCPU_hours": 52, "longest_run": "Our DFT code, HSE06+D3 single point (80 atoms, 4 k-points, spin-polarised): 9.7 min on 32 vCPUs (AMD EPYC)"}, {"method": "HSEsol", "program": "our DFT code", "qualified_as": {"net spin moment": "in its own antiferromagnetic order"}, "values": {"magnetic order": "antiferromagnetic", "net spin moment": 0.0, "spin moment of Fe": 3.46}, "volume_above_measured_percent": -1.7, "vCPU_hours": 200, "longest_run": "Our DFT code, HSEsol relaxation (80 atoms, 4 k-points, spin-polarised, 8 steps): 2.7 h on 32 vCPUs (Intel Xeon)"}, {"method": "PBE0", "program": "our DFT code", "qualified_as": {"net spin moment": "in its own antiferromagnetic order"}, "values": {"magnetic order": "antiferromagnetic", "net spin moment": 0.0, "spin moment of Fe": 3.49}, "volume_above_measured_percent": 1.9, "vCPU_hours": 69, "longest_run": "Our DFT code, PBE0 single point (80 atoms, 4 k-points, spin-polarised): 26 min on 32 vCPUs (Intel Xeon)"}, {"method": "r²SCAN0", "program": "our DFT code", "qualified_as": {"net spin moment": "in its own antiferromagnetic order"}, "values": {"magnetic order": "antiferromagnetic", "net spin moment": 0.0, "spin moment of Fe": 3.51}, "volume_above_measured_percent": -1.0, "vCPU_hours": 59, "longest_run": "Our DFT code, r²SCAN0 single point (80 atoms, 4 k-points, spin-polarised): 18 min on 32 vCPUs (AMD EPYC)"}, {"method": "r²SCANh", "program": "our DFT code", "qualified_as": {"net spin moment": "in its own antiferromagnetic order"}, "values": {"magnetic order": "antiferromagnetic", "net spin moment": 0.0, "spin moment of Fe": 3.48}, "volume_above_measured_percent": -0.3, "vCPU_hours": 69, "longest_run": "Our DFT code, r²SCANh single point (80 atoms, 4 k-points, spin-polarised): 18 min on 32 vCPUs (Intel Xeon)"}]}, "without_a_value": [{"methods": ["AM05 in VASP", "BEEF-vdW in VASP", "vdW-DF2 in VASP", "optB86b-vdW in VASP", "optB88-vdW in VASP", "vdW-DF-cx in VASP", "vdW-DF3-opt2 in VASP", "rVV10 in VASP", "revTPSS in VASP"], "why": "It gave no result. It was stopped before it finished."}, {"methods": ["SCAN in VASP"], "why": "Our set-up doesn't run it."}, {"methods": ["OFR2 in VASP"], "why": "Our set-up doesn't run it."}], "notes_on_the_results": {"notes_on_several_methods": [{"methods": ["LDA", "PBEsol", "PBE+D3", "rev-vdW-DF2", "revPBE+D3"], "note": "Its relaxation moved far from the starting structure, so its bonding may differ from the real crystal's."}, {"methods": ["PBE+D3", "revPBE+D3", "r²SCAN+D3", "HSE06+D3"], "note": "D3's coefficients change steeply with this crystal's size, which may have given it a false cell, energy, modulus or magnetic order."}]}}